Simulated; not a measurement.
{"conductor": "Os (hcp)", "boundary": "(10-16)[1-210] symmetric tilt boundary", "disorientation_deg": 34, "series": ["The resistance of grain boundaries in Os (hcp): symmetric tilt about [1-210]", "The resistance of the (10-16)[1-210] symmetric tilt boundary in hcp conductors"], "method": "Landauer transmission at zero bias between two semi-infinite perfect crystals, from plane-wave PAW DFT in our DFT code, in r²SCAN, PBEsol, LAK (the meta-GGA of Lebeda, Aschebrock and Kümmel) and PBEsol+SOC (with spin–orbit coupling), all on one structure. The junction's potential comes from a slab of 142 atoms, with about 15 Å or more of each crystal, k-points that span 38 Å or more, a Gaussian smearing of 0.1 eV and no search for lower electronic states. Each crystal's potential comes from a bulk run of its own. The plane waves fade out smoothly around 540 eV in r²SCAN, 330 eV in PBEsol, 570 eV in LAK and 330 eV in PBEsol+SOC. The conductance per area, G, is averaged over the electrons' energies at 300 K, with the atoms at rest, and is summed over 282 inequivalent k-points in r²SCAN, which the program refined. With G₁ and G₂ the perfect crystals' ballistic conductances, the specific resistance is 1/G − (1/G₁ + 1/G₂)/2, a formula that takes the arriving electrons' directions to be randomised. 1 fΩ m² is 10⁻¹⁵ Ω m². In r²SCAN, PBEsol, LAK and PBEsol+SOC we left out the program's second self-consistent run, at 300 K and on refined k-points.", "structure_found_by": "The clean boundary is flat, ordered and at 0 K. 522 trials on interatomic potentials, ranked by the learned potential PET-MAD, proposed its forms. r²SCAN relaxed the best in a periodic bicrystal, whose boundaries are about 13 Å apart, and this is the lowest that ended soundly, or the simplest that ties with it. It was then set between two perfect crystals at r²SCAN's lattice, which were held at the offset of that bicrystal's grains, and r²SCAN relaxed the 19 Å between them again, in a slab with about 7 Å or more of each.", "tests": "On 15 ordered grain boundaries in 11 conductors, 25 Å of each crystal in the slab changed the resistance by at most 0.5%. Relaxing a region about 10 Å thicker around each of those boundaries changed its resistance by at most 2%. As a second code, SIESTA with TBtrans repeated 200 of our smaller ordered boundaries in PBEsol, on the same structures and by the same formula. Of those, 95 had a guest, and 183 were drawn at random. It gave no result on 2 more. Our DFT code's whole resistance differed from SIESTA's by a median 1.3%, and by at most 20%.", "lab_check": "This method missed its lab check. As a share of what measured polycrystals show for each boundary crossed, which is itself uncertain by up to twofold, the median resistance of clean coincidence boundaries was about 90% in Al, 20% in Cu and 20% in Ni. Against less certain measurements it was about 50% in Au and 80% in Mo. Aluminium's coherent twin resisted 9 times as much as in its one measurement, in each of two programs. Earlier studies by this method missed too, as real boundaries in bulk metals resisted more than the calculated ones.", "doubts": ["Some of these results are doubtful; see the notes after them."], "results": {"r²SCAN": {"specific_resistance_fOhm_m2": 0.981, "conductance_per_fOhm_m2": 0.6033, "perfect_crystal's_ballistic_conductance_per_fOhm_m2": 1.48, "percent_of_channels_reflected": 59.2, "program's_estimate_of_the_k_sum's_error_in_the_conductance_percent": 0.8}, "PBEsol": {"specific_resistance_fOhm_m2": 0.963, "conductance_per_fOhm_m2": 0.6105, "perfect_crystal's_ballistic_conductance_per_fOhm_m2": 1.48, "percent_of_channels_reflected": 58.8, "program's_estimate_of_the_k_sum's_error_in_the_conductance_percent": 0.8}, "LAK": {"specific_resistance_fOhm_m2": 1.04, "conductance_per_fOhm_m2": 0.5772, "perfect_crystal's_ballistic_conductance_per_fOhm_m2": 1.45, "percent_of_channels_reflected": 60.1, "program's_estimate_of_the_k_sum's_error_in_the_conductance_percent": 0.7}, "PBEsol+SOC": {"specific_resistance_fOhm_m2": 1.02, "conductance_per_fOhm_m2": 0.5789, "perfect_crystal's_ballistic_conductance_per_fOhm_m2": 1.41, "percent_of_channels_reflected": 59.1, "program's_estimate_of_the_k_sum's_error_in_the_conductance_percent": 0.8}}, "range_across_methods_as_percent_of_their_mean": 7.8, "resistivity_that_one_such_boundary_across_a_line_every_10_nm_would_add_uOhm_cm": {"r²SCAN": 9.81, "PBEsol": 9.63, "LAK": 10.4, "PBEsol+SOC": 10.2}, "copper_calculated_likewise": {"boundary": "Σ5 (210)[001] symmetric tilt boundary", "specific_resistance_fOhm_m2": {"r²SCAN": 0.142, "PBEsol": 0.14, "LAK": 0.146}, "this_boundary's_over_that": {"r²SCAN": 6.9, "PBEsol": 6.9, "LAK": 7.1}}, "the_boundary": {"about": "In r²SCAN, for the clean boundary in the periodic bicrystal. A bond joins atoms within 3.28 Å. An atom is disturbed if its neighbours lie, as a root mean square, over a tenth of the shortest bond from their places in either grain.", "lattice_constants_A": [2.738, 2.738, 4.318], "energy_J_m2": 2.12, "excess_volume_A3_per_A2": 0.33, "repeat's_area_A2": 40.7, "the_boundary's_plane_is": "a glide plane", "disturbed_atoms_per_nm2": 34.4, "net_bonds_missing_per_nm2": 19.7, "shortest_distances_A": {"bicrystal": {"Os–Os": 2.58}, "bulk": {"Os–Os": 2.68}}}, "its_electrons": {"method": "r²SCAN", "percent_reflected_at_0.15_eV_below_the_Fermi_level_at_it_and_0.15_eV_above": [59, 59, 60], "least_and_most_Bader_charge_e": {"between_the_crystals": {"Os": [-0.05, 0.05]}, "in_the_lower_crystal": {"Os": 0.0}}}, "structure": {"repeat_in_the_plane_A": [[2.738, 0.0, 0.0], [0.0, 14.8678, 0.0]], "lower_crystal": {"fills_the_heights_below_A": 3.262, "vectors_A": [[-2.738, 0.0, 0.0], [0.0, -14.8678, 0.0], [1.369, 2.269, 0.6886]], "atoms_A": [["Os", -0.685, 5.294, 7.968], ["Os", 0.685, 6.678, 6.131]]}, "atoms_between_A": [["Os", 0.685, 12.466, 3.374], ["Os", 2.054, 6.541, 3.854], ["Os", 2.054, 14.731, 4.064], ["Os", 0.685, 8.814, 4.528], ["Os", 0.685, 2.139, 4.749], ["Os", 2.054, 11.065, 5.232], ["Os", 2.054, 4.404, 5.45], ["Os", 0.685, 13.347, 5.885], ["Os", 0.685, 6.671, 6.149], ["Os", 2.054, 0.742, 6.586], ["Os", 2.054, 8.921, 6.852], ["Os", 0.685, 3.033, 7.28], ["Os", 0.685, 11.228, 7.508], ["Os", 2.054, 5.274, 7.991], ["Os", 2.054, 13.456, 8.19], ["Os", 0.685, 7.558, 8.697], ["Os", 0.685, 0.91, 8.813], ["Os", 2.054, 9.855, 9.335], ["Os", 2.054, 3.116, 9.647], ["Os", 0.685, 12.159, 10.093], ["Os", 0.685, 5.404, 10.239], ["Os", 2.054, 14.38, 10.608], ["Os", 2.054, 7.725, 11.0], ["Os", 0.685, 1.702, 11.413], ["Os", 0.685, 9.928, 11.548], ["Os", 2.054, 4.011, 12.125], ["Os", 0.685, 13.68, 12.699], ["Os", 0.685, 6.246, 12.745], ["Os", 2.054, 11.445, 13.319], ["Os", 0.685, 2.494, 13.896], ["Os", 0.685, 9.136, 14.031], ["Os", 2.054, 0.291, 14.444], ["Os", 2.054, 6.946, 14.836], ["Os", 0.685, 12.838, 15.204], ["Os", 0.685, 4.725, 15.351], ["Os", 2.054, 10.55, 15.796], ["Os", 2.054, 2.421, 16.109], ["Os", 0.685, 8.344, 16.631], ["Os", 0.685, 0.124, 16.747], ["Os", 2.054, 6.022, 17.254], ["Os", 2.054, 12.708, 17.452], ["Os", 0.685, 3.795, 17.936], ["Os", 0.685, 10.467, 18.163], ["Os", 2.054, 1.487, 18.592], ["Os", 2.054, 8.176, 18.858], ["Os", 0.685, 14.105, 19.295], ["Os", 0.685, 5.913, 19.558], ["Os", 2.054, 11.838, 19.993], ["Os", 2.054, 3.631, 20.212], ["Os", 0.685, 9.573, 20.694], ["Os", 0.685, 1.38, 20.916], ["Os", 2.054, 7.298, 21.379], ["Os", 2.054, 13.975, 21.589], ["Os", 0.685, 5.033, 22.07]], "upper_crystal": {"fills_the_heights_above_A": 22.181, "vectors_A": [[2.738, 0.0, 0.0], [0.0, 14.8678, 0.0], [-1.369, -2.269, 0.6886]], "atoms_A": [["Os", 3.423, 9.573, 20.689], ["Os", 2.054, 8.19, 18.853]]}}, "notes_on_the_results": {"doubts": ["In the transmission's longer slab r²SCAN leaves a force of 0.15 eV/Å on a relaxed atom."]}, "run_times": ["r²SCAN relaxation between two leads, in our DFT code (94 atoms): 160 s on 32 vCPUs (AMD EPYC 9755).", "r²SCAN transmission in our DFT code (142 atoms): 1,286 s on 32 vCPUs (AMD EPYC 9755).", "PBEsol transmission in our DFT code (142 atoms): 993 s on 32 vCPUs (AMD EPYC 9755).", "LAK transmission in our DFT code (142 atoms): 1,698 s on 32 vCPUs (Intel Xeon).", "PBEsol+SOC transmission in our DFT code (142 atoms): 298 s on one H100."]}